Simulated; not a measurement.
{"step": "CH2C(CH2)NH2* → CH2C(CH2)NH* + H*", "face": "NiSi₂(111)", "about": "Part of a network of reactions for the thermal atomic layer deposition of NiSi2 on itself. The slab was cut from the crystal at rev-vdW-DF2's lattice (a = 5.437 Å), and is 10.9 Å thick, with its lowest 50% of atoms held and Si outermost. In rev-vdW-DF2 it had the lowest surface energy of 18 endings of 9 low-index faces that aren't polar, each in its smallest cell, at chemical potentials midway between those of the film's equilibria with its two neighbouring solids. In rev-vdW-DF2's tests of this slab with Cl, CO and an adatom, a finer k-mesh than the energies' moved an energy of adsorption by up to 0.02 eV (2.5%), a wider cell (where the site was the same) by 0.009 eV (1.1%), and more held layers by 0.01 eV (1.2%), where the percentages are of those energies' mean size.", "method": "Plane-wave PAW DFT in our DFT code. rev-vdW-DF2 made the structures and vibrations, from starts that learned potentials proposed, and r²SCAN+rVV10, optB88-vdW and RPBE are single points on those structures. optB88-vdW is close kin to rev-vdW-DF2, so their agreement shows little, and RPBE has no dispersion, so it binds large fragments too weakly. A star marks what is adsorbed. Each fragment is alone in its cell on a clean face, where a film that grows is crowded and rough. Energies are electronic, with no zero-point energy unless they say so. The slab is Ni36Si72, with its lowest 54 atoms held, in a cell of 1.15 nm² by 27.5 Å, with a dipole correction. Its k-mesh is 2×2 shifted for structures and 3×3 shifted for energies, which are extrapolated from a Gaussian smearing of 0.2 eV. Each energy had a search for lower electronic states. rev-vdW-DF2's also tested for a magnet, and the other methods have spin only where it found one. Wavenumbers are with the slab held still, so by the reduced mass the stretch of a bond to one of its atoms is too low, by up to about half where that atom is much the lighter. Reactants and products are each at their lowest found, and apart, from runs that aren't among those timed here. Atoms count as bonded within 1.22 times the sum of their covalent radii plus 0.1 Å, and hollows of different stacking aren't told apart.", "search": "The learned potential PET-MAD began 18 scans and 40 guesses with the bonds half made, and refined the lowest, which it also tried at 24 other places. Another learned potential climbed from 32 copies of the lowest tops. DFT tried 2 of the lowest paths, and a lower one may exist. Moves between sites and conformers are taken to be faster than the step. One calculator jumped between all these structures, which is the likely cause of any warning on its trajectory's energy.", "known_errors": ["Against 15 barriers of small molecules on Ru, Rh, Ir and NiAl, derived from measurements (three are those of functionals that match molecular beams, one of them RPBE), the mean absolute error was 0.41 eV (46% of the mean size) in rev-vdW-DF2, 0.50 (55%) in r²SCAN+rVV10, 0.35 (39%) in optB88-vdW and 0.16 (18%) in RPBE. On average rev-vdW-DF2 put the 7 from the gas 0.56 eV (77%) too low, the 5 splittings on the surface 0.29 eV (31%) too low and the 3 recombinations 0.28 eV (22%) too high. In rev-vdW-DF2, 29 differences between them of over 0.2 eV (0.87 on average) were 58% off, and 86% had the right sign. So rev-vdW-DF2 missed our pass mark (0.2 eV and 25%, with differences under 50% off and 85% right in sign). RPBE met it. Trends between faces are barely tested. No measured case had a halogen, a precursor or a large ligand, or was on Mo or a silicide.", "A random 162 steps were searched again on PET-MAD alone, about three times as hard and from another seed. In rev-vdW-DF2 its top was over 0.1 eV lower (about 14% of a typical barrier) in 24, and that much higher in 11. Only 10 of the lower ones were converged saddles that lead to the products, and those were at most 0.5 eV lower.", "As a test of the program alone, VASP made r²SCAN+rVV10 single points on the same structures for 1099 steps of smaller fragments without spin. Its barriers differed from our DFT code's by a mean 0.004 eV (0.6% of their mean size), and by at most 0.03."], "outcome": "The top is a saddle that was converged on DFT's forces, with a negative curvature along its mode. DFT relaxations from its two sides gave the structures before and after it. Those could stop at 0.05 eV/Å, so either may be a shelf and no true minimum.", "top_above_the_reactants_eV": {"rev-vdW-DF2": 0.79, "r²SCAN+rVV10": 0.81, "optB88-vdW": 0.77, "RPBE": 0.78, "range": "0.04 eV, 5% of their mean size (0.04 eV without RPBE)"}, "reaction_energy_eV": {"rev-vdW-DF2": -0.28, "r²SCAN+rVV10": -0.37, "optB88-vdW": -0.33, "RPBE": -0.22, "range": "0.15 eV, 50% of their mean size (0.09 eV without RPBE)", "signs": "agree"}, "rates": {"about": "By transition-state theory, at kT/h over the highest in free energy of the top and the two sides, with no tunnelling, diffusion or count of equivalent paths. Where two fragments meet, a constant is per site, and is to be multiplied by both coverages. The adsorbate's atoms vibrate harmonically on a rigid slab, with imaginary modes and those under 50 cm⁻¹ raised to that, which understates the entropy of what is loosely bound.", "°C": [200, 300, 400], "forward": {"rev-vdW-DF2_zero_point_change_to_the_top_eV": -0.19, "rev-vdW-DF2_prefactor_over_the_top_at_300_°C_per_s": "4.2e+12", "log10_rate_constant_per_s": {"rev-vdW-DF2": [6.2, 7.4, 8.2], "r²SCAN+rVV10": [6.0, 7.2, 8.0], "optB88-vdW": [6.5, 7.6, 8.4], "RPBE": [6.3, 7.4, 8.2], "range": [0.5, 0.4, 0.4], "range_without_RPBE": [0.5, 0.4, 0.4]}}, "backward": {"rev-vdW-DF2_zero_point_change_to_the_top_eV": -0.07, "rev-vdW-DF2_prefactor_over_the_top_at_300_°C_per_s": "1.3e+13", "log10_rate_constant_per_s": {"rev-vdW-DF2": [2.4, 4.3, 5.7], "r²SCAN+rVV10": [1.3, 3.4, 4.9], "optB88-vdW": [2.1, 4.1, 5.5], "RPBE": [3.1, 4.9, 6.2], "range": [1.8, 1.5, 1.3], "range_without_RPBE": [1.1, 0.9, 0.8]}}}, "in_rev-vdW-DF2": {"apart": {"CH2C(CH2)NH2*": "C to 1 Si (×2)", "CH2C(CH2)NH*": "C to 1 Si (×2); N to 1 Si", "H*": "H to 1 Si"}, "along_the_path": {"before": {"eV_against_the_top_on_the_structures_mesh": -0.7, "parting_N8–H9_Å": 1.02, "bonded": "C to 1 Si (×2)"}, "top": {"eV_against_the_top_on_the_structures_mesh": 0.0, "parting_N8–H9_Å": 1.49, "bonded": "C to 1 Si (×2); H to 1 Si"}, "after": {"eV_against_the_top_on_the_structures_mesh": -0.16, "parting_N8–H9_Å": 2.32, "bonded": "C to 1 Si (×2); H to 1 Si"}}, "at_the_top": {"bonds_to_the_slab_Å": {"C1–Si(s)": [1.98], "C5–Si(s)": [1.99], "H9–Si(s)": [1.64]}, "own_bonds_Å": {"C1–C4": 1.49, "C4–C5": 1.49, "C4–N8": 1.31}, "bader_charge_e": -1.3, "bader_charges_e": {"C1": -0.57, "C4": 0.58, "C5": -0.56, "N8": -1.04}, "work_function_eV": {"clean": 4.74, "with_it": 4.45}, "largest_move_of_a_slab_atom_Å": 0.22, "wavenumbers_cm-1": "765i 110 129 142 290 369 412 460 508 674 702 737 764 839 961 1000 1018 1044 1077 1101 1167 1341 1392 1406 1524 2954 2956 3015 3021 3316", "structure_Å": "C1 0.00 0.00 1.97; H2 -0.86 0.60 2.30; H3 0.91 0.34 2.48; C4 -0.22 -1.45 2.24; C5 -1.53 -2.08 1.95; H6 -1.68 -3.00 2.54; H7 -2.38 -1.41 2.11; N8 0.82 -2.16 2.62; H9 1.82 -2.37 1.53; H10 0.56 -3.15 2.76; Si(s) 0.21 0.50 0.07; Si(s) -1.65 -2.63 0.04; Si(s) 2.19 -2.71 -0.03"}}, "run_times": ["a search for a fragment's poses with the learned potential PET-MAD (118 atoms): 1,293 s on 16 vCPUs (Intel Xeon).", "a search for a step's saddles with the learned potential PET-MAD (118 atoms): 1,388 s on 16 vCPUs (AMD EPYC).", "rev-vdW-DF2 search for a saddle and its ends in our DFT code, with the learned potential PET-MAD choosing the steps (118 atoms): 838 s on 16 vCPUs (AMD EPYC).", "rev-vdW-DF2 relaxation of a slab in our DFT code (108 atoms): 33 s on 16 vCPUs (AMD EPYC).", "rev-vdW-DF2 single point on a slab in our DFT code, with a search for lower electronic states, 3 runs (108 to 118 atoms): 26 to 652 s each on 16 vCPUs (AMD EPYC).", "r²SCAN+rVV10 single point on a slab in our DFT code, with a search for lower electronic states, 2 runs (108 to 118 atoms): 128 to 155 s each on 16 vCPUs (AMD EPYC).", "optB88-vdW single point on a slab in our DFT code, with a search for lower electronic states, 2 runs (108 to 118 atoms): 47 to 128 s each on 16 vCPUs (AMD EPYC, Intel Xeon).", "RPBE single point on a slab in our DFT code, with a search for lower electronic states, 2 runs (108 to 118 atoms): 41 to 45 s each on 16 vCPUs (AMD EPYC).", "searches for saddles and their ends with a learned potential, and not DFT (118 atoms): 13 s on one shared H100.", "rev-vdW-DF2 force constants of an adsorbate by finite differences in our DFT code, 2 runs (118 atoms): 478 to 672 s each on 16 vCPUs (AMD EPYC, Intel Xeon)."]}